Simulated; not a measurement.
{"formula": "Zr6CoGa2", "space_group": "P-62m", "property": "dilute substitutional solute", "of": {"solute": "Rh"}, "method": {"name": "r²SCAN supercell, relaxed in a fixed cell and corrected for its strain", "program": "dft", "known_error": "In pure non-magnetic metals, plain r²SCAN missed 22 measured heats of solution by 0.13 eV on average and up to 0.5, 32 changes of volume by 0.6 Å³ and up to 3.8, with transition metals' the worst, and 18 bindings with a vacancy by 0.07 eV and up to 0.2, and all three heats at saturation were 0.3 to 0.7 eV too high; no compound was checked; no magnet was checked in this functional."}, "notes": ["One atom of Rh took the place of one of Co or Ga or Zr in a ferromagnetic supercell of 54 atoms that repeats every 10.3 Å, and the atoms were relaxed in the fixed cell. Each of four unlike sites was calculated.", "An element's sites are numbered in the order in which the structure lists them.", "The remaining notes are on the crystal's structure and ground state.", "r²SCAN puts the magnetic metals Cr, Fe and Co too low in energy beside many of their compounds, so one that has been made can seem unstable, most of all where that element is among its competing phases."], "caution": "The crystal's structure or ground state is in some doubt; see the notes after the results.", "structure": {"cell": {"a": 7.83, "c": 3.362}, "sites": [["Zr", "3f", 0.4049, 0, 0], ["Zr", "3g", 0.7523, 0, 0.5], ["Co", "1a", 0, 0, 0], ["Ga", "2d", "1/3", "2/3", 0.5]], "relaxed_in": "r²SCAN", "starting_structure": "a calculated one from the Materials Project"}, "values": {"heat_of_solution_from_its_element_eV": null, "heat_of_solution_at_saturation_eV": null, "change_of_volume_Å3_per_solute_atom": null}, "ground_state": {"method": "r²SCAN", "program": "dft", "energy_above_hull_meV_per_atom": 11, "magnetic_order": "ferromagnetic", "kind_of_order_is_decided_in_this_method": false}, "notes_on_the_results": {"notes": ["With the Rh on Ga, a check fails. One Ga lies 8.5 Å away, about as far as the supercell reaches, yet its bond to one Ga, which is 6.7 Å from the defect, goes from 3.36 to 3.03 Å. So the distortion may be that of the defect and its copies together, and a lone one's may differ. So the numbers below are only as calculated, and none counts as a value.", "Its heat of solution on Co is −1.70 eV, counted from fcc Rh (space group Fm-3m), so dissolving it gives off heat. That is for the growth of the host that favours the solute most, with a chemical potential, counted from the element at 0 K, of −0.64 eV for Co, in equilibrium with elemental Zr and solid ZrCo from the Materials Project. The heat would be −1.33 eV on Ga, −0.15 eV on Zr2 and 0.05 eV on Zr1, in the growth that favours each. At saturation the heat on Co is 0.07 eV, with chemical potentials, counted from the elements at 0 K, of −1.77 eV for Rh and −0.64 eV for Co, in equilibrium with elemental Zr, solid ZrCo from the Materials Project and solid Zr₇Rh₃ from Alexandria. That heat depends on how stable solid Zr₇Rh₃ really is, for which only a predicted structure was used. The higher the heat at saturation, the less dissolves.", "With the Rh on Co, relaxing moves the nearest atoms: 6 Zr by 0.08 Å outwards. The Rh stays on the site, and as nearest neighbours has 6 Zr at 2.65 Å. By the cell's stress and the host's bulk modulus, each atom of Rh would swell the crystal by 4.4 Å³, or 22% of a mean atom's volume. The Rh has next to no moment. It changes the crystal's net moment by −1.90 μB.", "On Zr2 the Rh would change the volume by −11.4 Å³, and has 2 Co at 2.68 to 2.75 Å, 6 Zr at 2.75 to 3.19 Å and 2 Ga at 2.90 Å. On Zr1 it would change the volume by −11.4 Å³, and has 4 Ga at 2.81 to 2.85 Å, 1 Co at 2.98 Å and 8 Zr at 3.05 to 3.44 Å.", "No site between the atoms was calculated. Each cell was relaxed again after the Rh had been pushed 0.3 Å off its place, so that no symmetry could hold it. That gained no more than 0.02 eV. A lower form may still have been missed. Zero-point motion and the entropy of vibrations are left out.", "The remaining notes are on the crystal's structure and ground state.", "The magnetic order is undecided, since the lowest states are too close to rank with confidence. DFT often gives a metal weak moments that the real one lacks, so this one's may not be real."]}, "run_times": {"this_property": ["Choice of a supercell: 2 s on 16 vCPUs (AMD EPYC).", "r²SCAN single point, 14 runs: from 90 s (9 atoms, 1,050 k-points, spin-polarised) to 30 min (54 atoms, 175 k-points, spin-polarised) on 16 vCPUs, summing to 1.8 h.", "r²SCAN single point, 2 runs (54 atoms, 175 k-points, spin-polarised): 27 to 38 min each on 32 vCPUs (Intel Xeon).", "r²SCAN relaxation in a fixed cell, 14 runs (54 atoms, 3×3×3 k-mesh): from 1.9 min (6 steps) to 16 min (spin-polarised, 9 steps) on 16 vCPUs, summing to 1.7 h.", "Together these used 91 vCPU-hours.", "Its runs, timed or not, include those on the perfect crystal, but not any shared ones behind its elements' energies and its competing phases."]}}